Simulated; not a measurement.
{"material": "amorphous Si₆₈H₂₄C₈ at 2.357 g/cm³", "family": "covalent amorphous films", "design": {"base": "Si", "second": "H", "second_percent": 24, "third": "C", "third_percent": 8, "fourth": null, "fourth_percent": 0, "packing": 105}, "nominal_atomic_percent": {"C": 8.0, "H": 24.0, "Si": 68.0}, "method": "One cell of this glass, which learned potentials quenched from the melt and DFT then relaxed. One cell's values scatter about the glass's. Springs hindered gas molecules from forming while it was hot, and where there is Si they also hinder any O from bonding to C or H. The density is an input. So fast a quench leaves far more dangling bonds than a real film has, and the composition may really crystallise or unmix. VASP then calculated the cells in r²SCAN+rVV10 at one k-point, without spin. A cell counts as relaxed if no force is over 0.15 eV/Å. A learned potential proposes how the ions follow a strain or a field, and directions in which it slides are pinned. That can leave one cell's modulus a fifth too high. The moduli are Voigt's averages, an upper bound. Neighbours are counted within 0.4 Å of the sum of their covalent radii but not across four-membered rings, and their means are over the atoms other than hydrogen. The mean bond length averages each kind of bond's median, and leaves out bonds to hydrogen. The formation energy is from the elements' crystals and molecules, whose runs had their own cutoff and k-meshes, with no correction. The electrons' responses are plain r²SCAN's. The spectrum is of independent electrons on a finer mesh, with the empty bands raised by HSE06's shift. The index is at 633 nm, from ε∞ in a finite field, with that spectrum's dispersion. A defect's absorption can pull a cell's index below √ε∞.", "check_against_measurements": {"summary": "Against measurements on deposited films, at their measured densities, this method's mean error, and its root-mean-square error in a change, were: Young's modulus 15% high and 31% (9 cases, and 4 with no value); index 31% high and 76% (10 cases, and 7 with no value); dielectric constant κ 4% low and 23% (13 cases, and 1 with no value). Over amorphous materials of all sorts, they were 1% high and 2% for 50 bond lengths, and 1% high and 13% for 53 coordination numbers. The index did no better than predicting no change. No formation energy or thermal conductivity was compared.", "properties": {"Young's modulus": {"bar": "missed, with an error in a change of 31%, against a bar of 22% and 143% for predicting no change", "least_change_taken_as_resolved": "37%"}, "dielectric constant κ": {"bar": "missed, with an error in a change of 23%, against a bar of 15% and 40% for predicting no change", "least_change_taken_as_resolved": "27%"}, "mean bond length": {"bar": "missed, with an error in a change of 2.7% among films, against a bar of 2% and 22% for predicting no change", "least_change_taken_as_resolved": "4%"}, "mean coordination number": {"bar": "missed, with an error in a change of 13% (15% among films), against a bar of 10% and 69% for predicting no change", "least_change_taken_as_resolved": "17%"}}, "failed": {"refractive index": "an error in a change of 76%, against a bar of 3.5% and 18% for predicting no change"}}, "caution": "Some of these results are doubtful; see the notes after them.", "atoms_in_the_cell": {"C": 10, "H": 28, "Si": 80}, "density_g_per_cm3": 2.357, "youngs_modulus_gpa": 92.82, "mean_coordination": 3.967, "mean_bond_length_angstrom": 2.283, "formation_energy_ev_per_atom": 0.219, "pressure_gpa": 5.766, "bulk_modulus_gpa": 73.763, "shear_modulus_gpa": 35.969, "hse06_gap_between_levels_at_gamma_ev": 0.348, "failures": ["It gave no response to a field. Its ε∞ was very uneven or far too large, as a level in the gap can make it, and is left out."], "structure_from_the_learned_potential": {"cubic_cell_side_angstrom": 11.905, "positions_angstrom": {"C": [[5.823, 10.01, 2.874], [8.437, 9.4, 0.395], [7.013, 7.629, 5.548], [7.828, 8.369, 1.31], [1.421, 7.599, 3.494], [4.674, 6.754, 2.068], [3.13, 9.822, 5.191], [10.241, 6.776, 3.664], [1.127, 8.887, 3.194], [7.097, 7.509, 4.049]], "H": [[9.4, 9.722, 0.779], [4.384, 7.437, 2.861], [8.5, 7.513, 1.401], [6.912, 7.968, 0.862], [7.749, 6.699, 3.73], [4.218, 5.793, 2.292], [2.471, 5.538, 8.698], [2.816, 9.178, 6.011], [8.612, 9.0, 11.303], [4.836, 6.723, 4.624], [7.81, 10.288, 0.289], [5.99, 10.794, 2.137], [6.548, 6.72, 5.944], [5.658, 10.181, 5.505], [7.599, 6.102, 11.356], [10.925, 7.503, 4.093], [4.679, 0.446, 4.89], [3.643, 10.67, 5.631], [6.346, 8.444, 5.821], [11.134, 8.545, 1.182], [6.115, 7.193, 3.725], [5.554, 10.51, 3.797], [5.75, 6.612, 2.065], [9.853, 7.182, 2.732], [3.838, 9.282, 4.564], [4.97, 9.423, 2.541], [5.51, 1.023, 2.761], [9.421, 6.625, 4.351]], "Si": [[3.628, 1.305, 4.272], [2.651, 9.965, 10.832], [7.293, 4.688, 8.085], [4.781, 9.731, 8.072], [11.156, 5.197, 3.3], [6.323, 10.962, 6.564], [8.337, 10.136, 7.493], [4.135, 4.167, 6.237], [3.158, 1.53, 11.539], [9.807, 3.363, 2.922], [6.505, 11.766, 9.82], [4.063, 7.409, 0.456], [6.866, 1.466, 3.216], [11.783, 4.134, 10.881], [0.057, 9.589, 1.853], [8.044, 3.465, 9.876], [2.054, 1.473, 6.026], [6.036, 3.007, 7.048], [11.221, 1.973, 7.929], [8.606, 5.023, 11.595], [8.901, 10.502, 3.945], [0.225, 0.239, 9.197], [11.027, 5.898, 7.789], [4.328, 3.514, 4.036], [1.831, 6.826, 0.309], [11.849, 10.655, 5.877], [7.934, 8.124, 8.87], [4.231, 11.697, 0.768], [11.673, 1.044, 5.87], [7.677, 0.262, 4.995], [0.975, 0.932, 11.244], [6.183, 6.565, 8.82], [5.101, 6.007, 10.782], [7.987, 1.477, 1.171], [9.831, 9.493, 5.801], [1.788, 6.811, 5.132], [1.302, 8.15, 10.467], [5.496, 0.868, 7.889], [2.299, 4.119, 2.978], [10.64, 6.052, 11.581], [1.642, 10.346, 4.219], [10.419, 11.216, 10.494], [5.964, 2.632, 10.535], [1.145, 6.146, 2.35], [1.1, 2.14, 2.354], [3.449, 3.45, 0.929], [9.003, 1.956, 8.365], [7.719, 3.793, 1.447], [8.595, 7.646, 6.527], [11.232, 9.119, 9.738], [6.123, 9.515, 9.913], [0.904, 4.696, 4.919], [3.843, 2.498, 9.551], [3.982, 6.419, 5.766], [0.642, 9.879, 7.919], [2.023, 4.674, 11.497], [6.67, 3.781, 3.574], [10.597, 11.392, 2.618], [8.67, 11.729, 9.113], [9.057, 5.388, 6.655], [0.642, 7.526, 7.004], [0.272, 3.976, 8.492], [1.897, 3.654, 6.751], [4.404, 7.53, 7.701], [2.473, 0.12, 2.555], [11.166, 1.547, 3.66], [10.03, 0.538, 0.606], [6.194, 0.778, 11.879], [7.384, 9.017, 3.006], [2.278, 7.18, 8.583], [2.707, 10.695, 8.666], [1.409, 10.962, 0.598], [5.578, 4.195, 0.274], [8.086, 2.159, 6.224], [11.509, 2.359, 0.501], [4.683, 9.539, 11.746], [3.428, 4.77, 9.738], [3.188, 0.91, 7.973], [8.65, 3.925, 4.882], [10.015, 7.149, 9.579]]}}, "structure_relaxed_by_dft": {"cubic_cell_side_angstrom": 11.905, "positions_angstrom": {"C": [[5.793, 9.947, 2.906], [8.389, 9.421, 0.394], [6.991, 7.627, 5.521], [7.808, 8.319, 1.254], [1.455, 7.581, 3.488], [4.663, 6.786, 2.081], [3.078, 9.837, 5.239], [10.286, 6.814, 3.719], [1.077, 8.861, 3.221], [7.128, 7.42, 4.032]], "H": [[9.308, 9.801, 0.84], [4.418, 7.478, 2.886], [8.522, 7.489, 1.331], [6.913, 7.894, 0.777], [7.857, 6.654, 3.768], [4.164, 5.842, 2.313], [2.376, 5.513, 8.674], [2.837, 9.137, 6.041], [8.64, 9.072, 11.293], [4.878, 6.743, 4.632], [7.706, 10.273, 0.289], [5.997, 10.771, 2.216], [6.508, 6.742, 5.963], [5.547, 10.089, 5.677], [7.627, 6.091, 11.225], [11.0, 7.524, 4.136], [4.741, 0.411, 4.897], [3.538, 10.709, 5.702], [6.33, 8.467, 5.733], [11.081, 8.655, 1.113], [6.183, 7.005, 3.691], [5.564, 10.408, 3.865], [5.733, 6.591, 2.046], [9.875, 7.244, 2.801], [3.804, 9.362, 4.573], [4.905, 9.426, 2.547], [5.485, 1.004, 2.649], [9.492, 6.673, 4.442]], "Si": [[3.669, 1.217, 4.239], [2.703, 10.003, 10.846], [7.257, 4.691, 8.096], [4.598, 9.84, 8.154], [11.161, 5.212, 3.329], [6.353, 11.028, 6.484], [8.308, 10.145, 7.427], [4.158, 4.147, 6.243], [3.255, 1.492, 11.553], [9.776, 3.395, 2.956], [6.665, 11.744, 9.771], [4.048, 7.438, 0.459], [6.831, 1.508, 3.122], [11.767, 4.124, 10.895], [0.071, 9.607, 1.844], [8.078, 3.459, 9.853], [2.095, 1.459, 5.99], [6.026, 2.967, 7.09], [11.278, 1.945, 7.969], [8.635, 5.025, 11.535], [8.862, 10.472, 3.852], [0.319, 0.285, 9.319], [10.994, 5.832, 7.811], [4.302, 3.472, 4.038], [1.811, 6.855, 0.308], [11.772, 10.61, 5.939], [7.963, 8.095, 8.873], [4.42, 11.668, 0.644], [11.716, 1.003, 5.915], [7.653, 0.27, 4.884], [1.053, 0.975, 11.369], [6.153, 6.591, 8.83], [5.097, 6.062, 10.802], [8.031, 1.537, 1.124], [9.769, 9.498, 5.734], [1.863, 6.794, 5.118], [1.305, 8.201, 10.469], [5.511, 0.776, 7.905], [2.312, 4.081, 2.929], [10.663, 6.067, 11.624], [1.534, 10.305, 4.301], [10.488, 11.192, 10.495], [5.987, 2.687, 10.53], [1.161, 6.125, 2.346], [1.005, 2.147, 2.479], [3.467, 3.485, 0.863], [9.046, 1.958, 8.323], [7.702, 3.837, 1.4], [8.579, 7.656, 6.491], [11.23, 9.107, 9.714], [6.187, 9.517, 9.804], [0.943, 4.691, 4.91], [3.879, 2.556, 9.529], [4.035, 6.419, 5.784], [0.628, 9.612, 7.84], [2.006, 4.708, 11.471], [6.617, 3.829, 3.519], [10.595, 11.421, 2.624], [8.798, 11.701, 9.038], [9.01, 5.375, 6.68], [0.666, 7.372, 6.983], [0.3, 3.96, 8.512], [1.916, 3.636, 6.734], [4.392, 7.591, 7.713], [2.25, 0.117, 2.728], [11.072, 1.576, 3.75], [10.06, 0.559, 0.592], [6.308, 0.795, 11.771], [7.347, 8.927, 2.962], [2.281, 7.146, 8.613], [2.363, 10.9, 8.76], [1.523, 10.989, 0.697], [5.577, 4.256, 0.26], [8.065, 2.148, 6.189], [11.529, 2.382, 0.548], [4.782, 9.504, 11.663], [3.432, 4.838, 9.731], [3.223, 0.968, 7.965], [8.553, 3.959, 4.868], [10.042, 7.124, 9.603]]}}, "notes_on_the_results": {"known_limit": "A later test found that the cells of amorphous Si₆₈H₂₄C₈ at 2.357 g/cm³ (a packing of 105) have partly unmixed. On average, Si is 95% of the atoms in a cell's richer half and 49% in the other, where a random mix would give about 75% and 61%. The means over the cells may therefore depend on their size, and needn't be a uniform film's. "}, "run_times": ["melt and quenches on learned NEPs in LAMMPS, and an anneal on PET-MAD-S 1.6, 6 runs (117 to 124 atoms): 3,238 to 3,885 s each on 4 vCPUs (Intel Xeon).", "r²SCAN+rVV10 relaxation in VASP, 6 runs (117 to 124 atoms): 470 to 1,177 s each on 16 vCPUs (AMD EPYC, Intel Xeon).", "r²SCAN response to a field in VASP, 3 runs (117 to 119 atoms): 1,779 to 2,422 s each on 16 vCPUs (AMD EPYC).", "r²SCAN+rVV10 force constants in VASP, 3 runs (117 to 119 atoms): 642 to 830 s each on 16 vCPUs (AMD EPYC, Intel Xeon).", "r²SCAN+rVV10 elastic constants in VASP, 6 runs (117 to 124 atoms): 979 to 1,602 s each on 16 vCPUs (AMD EPYC, Intel Xeon).", "HSE06 levels in VASP, 4 runs (117 to 122 atoms): 118 to 145 s each on 16 vCPUs (AMD EPYC, Intel Xeon).", "r²SCAN optical spectrum in VASP, 4 runs (117 to 122 atoms): 485 to 637 s each on 16 vCPUs (AMD EPYC, Intel Xeon).", "r²SCAN response to a field in VASP, with no result: 83 s on 16 vCPUs (AMD EPYC)."]}